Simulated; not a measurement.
{"formula": "C12H8CuIN4", "space_group": "P-1", "property": "relaxed structure and formation energy", "method": {"name": "r²SCAN+rVV10", "program": "dft", "known_error": "On molecular and organic crystals with hydrogen in our tests, none with a Hubbard U, it put 14 formation energies 0.1 eV per atom below their measured enthalpies, and made volumes 5% too small, on average. Its competing phases and elements may have used any of our builds. Put on one zero, their energies agreed within 0.13 meV per atom in nine of ten, but about one magnetic run in fifty ended in another state."}, "notes": ["The values with spin–orbit coupling rest on a further run, with no atom moved. All the others leave it out.", "The hull is built from a list of measured and predicted phases of these elements, in the same method. Most of those were relaxed by a learned potential and then loosely by DFT, which in a few left the potential's cell as it was.", "In our tests the cohesive energies of 22 transition metals missed by 0.4 eV per atom on average, and a compound carries its elements' errors in proportion.", "The formation energy leaves out zero-point energy, which matters with so much hydrogen.", "The cohesive energy is relative to free atoms, and not to free molecules.", "An organic compound can lie far above the hull and still keep, since its bonds change only over high barriers.", "The groups are judged by their atoms' distances, and leave out bonds to metals.", "A label such as C1 counts that element's sites, in the structure's order.", "The formation energy is relative to fcc Cu, graphite, N₂ molecules, H₂ molecules and solid I₂.", "Our list of phases has no other structure of this formula, so none was compared.", "r²SCAN binds monovalent Cu in halides too weakly against divalent Cu and the metal, by 0.3 to 0.5 eV for each Cu atom in our tests against measurement. So it makes the real CuCl, CuBr and CuI unstable, and halides with less Cu too stable.", "r²SCAN+rVV10 puts Cu's and Ag's filled d levels too high, so such a compound's gap is typically 0.6 to 1.1 eV too narrow, and can close."], "structure": {"cell": {"a": 8.064, "b": 8.879, "c": 9.26, "alpha": 91.53, "beta": 94.27, "gamma": 111.22}, "sites": [["Cu", "2i", 0.0786, 0.0568, 0.3875], ["C", "2i", 0.053, 0.7343, 0.9542], ["C", "2i", 0.0855, 0.1459, 0.8821], ["C", "2i", 0.0979, 0.2418, 1.0059], ["C", "2i", 0.1833, 0.4096, 0.3702], ["C", "2i", 0.2129, 0.901, 0.1674], ["C", "2i", 0.2122, 0.8095, 0.0423], ["C", "2i", 0.2868, 0.5657, 0.3393], ["C", "2i", 0.2927, 0.499, 0.7099], ["C", "2i", 0.3735, 0.7939, 0.0062], ["C", "2i", 0.4145, 0.3195, 0.3471], ["C", "2i", 0.4623, 0.5997, 0.31], ["C", "2i", 0.473, 0.5266, 0.6858], ["N", "2i", 0.0662, 0.923, 0.2051], ["N", "2i", 0.1448, 0.4744, 0.7274], ["N", "2i", 0.2445, 0.2873, 0.3731], ["N", "2i", 0.4944, 0.2184, 0.0221], ["H", "2i", 0.0459, 0.3791, 0.3942], ["H", "2i", 0.0512, 0.6602, 0.8589], ["H", "2i", 0.2006, 0.1224, 0.8496], ["H", "2i", 0.2258, 0.2954, 0.0687], ["H", "2i", 0.2294, 0.6585, 0.3415], ["H", "2i", 0.3343, 0.9563, 0.239], ["H", "2i", 0.4638, 0.221, 0.3543], ["H", "2i", 0.4512, 0.2791, 0.7117], ["I", "2i", 0.2424, 0.9388, 0.5875]], "relaxed_in": "r²SCAN+rVV10", "before_relaxation": {"source": "a measured one from the Crystallography Open Database", "space_group": "P-1", "cell": {"a": 8.088, "b": 8.919, "c": 9.706, "alpha": 92.37, "beta": 95.35, "gamma": 108.66}, "sites": [["Cu", "2i", 0.0791, 0.0515, 0.3885], ["C", "2i", 0.0692, 0.7394, 0.9631], ["C", "2i", 0.0714, 0.1479, 0.8772], ["C", "2i", 0.0804, 0.2377, 0.9989], ["C", "2i", 0.1704, 0.4032, 0.3721], ["C", "2i", 0.2219, 0.8954, 0.1711], ["C", "2i", 0.2241, 0.8091, 0.05], ["C", "2i", 0.2662, 0.5579, 0.351], ["C", "2i", 0.3154, 0.5056, 0.7115], ["C", "2i", 0.3871, 0.7927, 0.0152], ["C", "2i", 0.4021, 0.3169, 0.3399], ["C", "2i", 0.4369, 0.5907, 0.3228], ["C", "2i", 0.4946, 0.5323, 0.6845], ["N", "2i", 0.0757, 0.917, 0.2082], ["N", "2i", 0.1739, 0.4824, 0.7319], ["N", "2i", 0.2356, 0.2834, 0.367], ["N", "2i", 0.4863, 0.2212, 0.0137], ["H", "2i", 0.0547, 0.3816, 0.3909], ["H", "2i", 0.0671, 0.6793, 0.8819], ["H", "2i", 0.1737, 0.1318, 0.8537], ["H", "2i", 0.1868, 0.2822, 0.0543], ["H", "2i", 0.2159, 0.6381, 0.3558], ["H", "2i", 0.3263, 0.9402, 0.229], ["H", "2i", 0.4504, 0.2353, 0.3375], ["H", "2i", 0.495, 0.3063, 0.6911], ["I", "2i", 0.2451, 0.9477, 0.5916]]}}, "values": {"formation_energy_eV_per_atom": 0.081, "energy_above_hull_meV_per_atom": 280, "cohesive_energy_eV_per_atom": 5.15, "band_gap_eV": 1.28, "gap_is_direct": false, "least_direct_gap_eV": 1.34, "density_g_per_cm3": 2.15, "volume_Å3_per_atom": 11.83, "magnetic_order": "none", "formation_energy_with_spin_orbit_eV_per_atom": 0.082, "band_gap_with_spin_orbit_eV": 1.26, "least_direct_gap_with_spin_orbit_eV": 1.32, "covalent_groups_of_non_metals_per_formula_unit": {"C6H4N2": 2}, "dimensions_of_bonding": 0, "is_polar": false, "nearest_neighbours_Å": {"C–H": 1.08, "C–N": 1.16, "C–C": 1.38, "Cu–N": 2.01, "Cu–I": 2.63}, "neighbours": {"Cu": "2 N at 2.01 Å (111° apart), 1 Cu at 2.56 Å and 2 I at 2.63 and 2.65 Å [CuN₂I₂ tetrahedron, angles 104 to 122°]", "C1, C3, C7 and C11": "1 H at 1.08 Å and 2 C at 1.38 to 1.40 Å (C–C–C 118 to 119°)", "C2, C4, C5 and C10": "1 H at 1.08 to 1.09 Å, 1 N at 1.34 to 1.35 Å and 1 C at 1.38 to 1.40 Å (N–C–C 122 to 123°)", "C6 and C12": "3 C at 1.40 to 1.42 Å", "C8 and C9": "1 N at 1.16 Å and 1 C at 1.42 Å (N–C–C 179°)", "N1 and N3": "2 C at 1.34 to 1.35 Å (118° apart) and 1 Cu at 2.01 Å", "N2 and N4": "1 C at 1.16 Å", "H1, H2, H3, H4, H5, H6, H7 and H8": "1 C at 1.08 to 1.09 Å", "I": "2 Cu at 2.63 and 2.65 Å (58° apart)"}, "shortest_distances_of_other_pairs_Å": {"Cu–C": 2.92}, "lowest_mixture_of_other_formulas": [{"formula": "C", "share_of_atoms": 0.413}, {"formula": "C3H6N6", "space_group": "P2_1/c", "share_of_atoms": 0.24, "formation_energy_eV_per_atom": -0.23}, {"formula": "NH4I", "space_group": "P4/nmm", "share_of_atoms": 0.231, "formation_energy_eV_per_atom": -0.499, "structure_is_from": "the Materials Project"}, {"formula": "NH3", "space_group": "P2_13", "share_of_atoms": 0.077, "formation_energy_eV_per_atom": -0.365, "structure_is_from": "the Materials Project"}, {"formula": "Cu", "share_of_atoms": 0.038}], "energy_above_that_mixture_meV_per_atom": 280}, "measured": ["Measured at an unlisted temperature: a = 8.088 Å, b = 8.919 Å, c = 9.706 Å, α = 92.37°, β = 95.35° and γ = 108.66° (Huang and Ng, Acta Crystallographica E, 2004; COD 2203975). The relaxed volume is 6.6% smaller. In the measured cell, the relaxed fractional coordinates put every atom but H within 0.25 Å of its measured place, and every H within 0.44 Å. A measured place of H is often rough, above all where it was found with X-rays, which hardly see H and put it too near the atom that it is bonded to. One C atom's nearest N in the measured crystal lies at 1.13 Å, and in the relaxed one those two lie 1.16 Å apart. Either the calculation or the measurement may be at fault, since published coordinates are often much less sure than the cell."], "notes_on_the_results": {"notes": ["DFT reaches this structure both by itself and after a learned potential has taken the relaxation's first steps. No distortion of lower symmetry was looked for, except any that an order of spins or orbitals brings, so the crystal may be unstable against one.", "Its volume ends 7% smaller than in the measured structure from which it began. The calculation leaves out thermal and zero-point expansion.", "Through its 2 N and 2 I, Cu shares an edge with 1 Cu. That count leaves out C.", "The strongest bonds, judged by their lengths, form separate Cu₂C₂₄N₈H₁₆I₂ groups, and the shortest contact between those is N–H at 2.39 Å. Between atoms other than H it is C–N at 3.18 Å.", "No moments survive from a start with parallel spins.", "The band gap is indirect, from the zone-boundary point k = (0, 0.5, 0) to the zone-boundary point k = (0.5, 0, 0). The least direct gap lies at the zone-boundary point k = (0, 0, 0.5). Here k is in the reciprocal axes of the conventional cell."]}, "run_times": {"relaxation_and_ground_state": ["The learned potential PET-MAD, first guess at the structure, which DFT may not use (52 atoms): 35 s on 4 vCPUs (AMD EPYC).", "r²SCAN+rVV10 single point, 3 runs (52 atoms): from 5 s (12 k-points) to 16 s (18 k-points, spin-polarised) on 16 vCPUs (AMD EPYC), summing to 36 s.", "r²SCAN+rVV10 relaxation, 5 runs (52 atoms): from 11 s (18 k-points, 2 steps) to 44 s (18 k-points, 13 steps) on 16 vCPUs, summing to 2.0 min.", "r²SCAN+rVV10 single point with band energies, 2 runs (52 atoms, 18 k-points): 22 s (bands at 107 k-points) and 25 s (bands at 52 k-points) on 16 vCPUs (AMD EPYC).", "r²SCAN+rVV10+SOC single point with band energies (52 atoms, 12 k-points, bands at 14 k-points): 25 s on 16 vCPUs (AMD EPYC).", "Together these used 64 vCPU-minutes."]}}